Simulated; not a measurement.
{"formula": "Mn2Pt9Sb", "space_group": "P4/mmm", "property": "magnetocrystalline anisotropy and orbital moments", "method": {"name": "r²SCAN with spin–orbit coupling, in the projected form, by second variation, summed by tetrahedra", "program": "dft", "known_error": "On 20 ferromagnetic metals in our tests, given their measured structures and orders, it had the measured easy direction for 16 and the anisotropy constant within a factor of two for 10, but another order can reverse its sign. r²SCAN has no unique form for spins that can tilt. On 60 random magnets with small cells, in the DFT code but with smearing, older PAW data and coarser k-meshes, the spin–orbit part in its multicollinear form, which we trust less, differed from the projected form's by a median of 21%, and had the other sign for 6. In the projected form, second variation came within 10% of self-consistent runs for 56 of the 58 of those that had both."}, "notes": ["With so heavy an element, second variation can be a third off a self-consistent result.", "The anisotropy is for 0 K, and includes the dipolar energy. We haven't tested the orbital moments against measurements.", "An element's sites are numbered as they come in the structure.", "The remaining notes are on the crystal's structure and ground state.", "r²SCAN can give a metal moments that are too large, or that the real one lacks, and can choose the wrong order."], "values": {"anisotropy_constant_MJ_per_m3": -0.63, "anisotropy_energy_meV_per_magnetic_atom": -0.37, "easy_plane_at_right_angles_to": "c", "direction_is_clear_of_the_k_point_error": true, "orbital_moments_μB": {"spins along c": {"Mn": 0.023, "Pt2": 0.024, "Pt3": 0.033, "Pt4": 0.014}, "spins along a": {"Mn": 0.022, "Pt2": 0.025, "Pt3": 0.017, "Pt4": 0.01}}}, "structure": {"cell": {"a": 3.946, "c": 11.966}, "sites": [["Mn", "2g", 0, 0, 0.3399], ["Pt", "1c", 0.5, 0.5, 0], ["Pt", "2e", 0, 0.5, 0.5], ["Pt", "2h", 0.5, 0.5, 0.3375], ["Pt", "4i", 0, 0.5, 0.176], ["Sb", "1a", 0, 0, 0]], "relaxed_in": "r²SCAN", "starting_structure": "a calculated one from the Alexandria database"}, "ground_state": {"method": "r²SCAN", "program": "dft", "energy_above_hull_meV_per_atom": 32, "magnetic_order": "antiferromagnetic"}, "notes_on_the_results": {"notes": ["In the calculated order, spins are parallel out to 7.89 Å, and opposed in all of the Mn–Mn pairs at 8.13 Å and in none at 8.77 Å. The real crystal's pattern can be another.", "Spin–orbit coupling is added to the collinear state by second variation. In r²SCAN the spin moments within atomic spheres are Mn ±4.14, Pt2 ±0.27, Pt3 ±0.23, Pt4 ±0.12 μB.", "The spins lie in the plane at right angles to c. Along c they cost 0.368 meV per magnetic atom more, so K = −0.63 MJ/m³, to within about 0.19 from the k-points and how they are summed. Within the plane, a is easier than [110] by 0.119 meV per magnetic atom.", "In meV per magnetic atom, the energy along a less that along c is made of −0.264 from spin–orbit coupling in second variation with smearing, +0.025 from removing the smearing and −0.128 from the dipolar fields between the atoms (without a sample's shape). Half the change in each element's spin–orbit energy is Mn +0.023, Pt −0.343, Sb +0.142. That splits what two elements cause together equally between them, and would add up to the first part if second order were exact.", "Orbital moments are means over a site's atoms, projected on orthogonalised (Löwdin) atomic orbitals, in second variation, and positive where parallel to the atom's spin.", "The dipolar part is summed over the spin density of the run without spin–orbit coupling. It leaves out each atom's field on itself, taking an atom to be all the points that lie nearest to it.", "In its projected form, r²SCAN sees the spin density only along the direction that is being tested, so a tilt of the spins away from that direction has no exchange field.", "The finest k-mesh has 2,646 points. The directions' energies are summed on it by tetrahedra, which have no smearing but converge more slowly with the k-mesh. The density, the spin and orbital moments and the elements' shares have a Gaussian smearing of 0.1 eV. The PAW data and the cutoff, of 627 eV, are the defaults of the DFT code."]}, "run_times": {"this_property": ["r²SCAN single point (24 atoms, 98 k-points, spin-polarised): 57 s on 8 vCPUs (Intel Xeon).", "NumPy and SciPy, dipolar sum over the spin density: 17 s on 8 vCPUs (Intel Xeon).", "r²SCAN single point with force-theorem magnetic anisotropy, continued from the converged state, 3 runs (24 atoms, 98 k-points, spin-polarised): from 2.9 min to 16 min (2,646-point k-mesh for the non-self-consistent bands) on 8 vCPUs (Intel Xeon), summing to 27 min.", "Together these used 3.8 vCPU-hours."]}}